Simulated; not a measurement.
{"formula": "YZn3As3", "space_group": "P6_3/mmc", "property": "refractive index and optical absorption", "method": {"name": "r²SCAN by independent particles, moved to HSE06's gap, without excitons, local fields, phonons or spin–orbit coupling", "program": "dft", "known_error": "In our tests on 54 crystals with direct gaps over 1.2 eV, it missed the refractive index measured below the gap by 3% on average, while Abbe numbers were about a quarter too high, and absorption near the edge was often only half the measured."}, "caution": "Some of these results are doubtful; see the notes after them.", "values": {"refractive_index_at_long_wavelengths": 3.48, "electronic_permittivity": 12.1, "refractive_index_at_589_nm": 4.45, "refractive_index_at_589_nm_by_polarisation": {"across c": 4.28, "along c": 4.77}, "birefringence_at_long_wavelengths": 0.039, "birefringence_at_589_nm": 0.492, "abbe_number": null, "onset_of_direct_absorption_at_1_per_μm_eV": 1.76, "onset_above_band_gap_eV": 1.06, "onset_of_direct_absorption_at_10_per_μm_eV": 2.21, "direct_absorption_at_589_nm_per_μm": 6.8, "efficiency_of_an_ideal_solar_cell_0.5_μm_thick_by_direct_absorption_percent": 8.0}, "structure": {"cell": {"a": 4.11, "c": 20.412}, "sites": [["Y", "2a", 0, 0, 0], ["Zn", "2c", "1/3", "2/3", 0.25], ["Zn", "4f", "1/3", "2/3", 0.6283], ["As", "2d", "1/3", "2/3", 0.75], ["As", "4f", "1/3", "2/3", 0.0841]], "relaxed_in": "r²SCAN", "starting_structure": "a calculated one, made by putting other elements into a structure from the Materials Project or the Crystallography Open Database and relaxing it with the learned potential PET-OMat"}, "ground_state": {"method": "r²SCAN", "program": "dft", "energy_above_hull_meV_per_atom": 0, "magnetic_order": "none"}, "notes_on_the_results": {"notes": ["Every transition is moved up by 0.42 eV, which makes the least direct gap 1.40 eV, as in HSE06. The band gap in HSE06 is 0.70 eV, and without phonons nothing is absorbed between the two.", "The transition across r²SCAN's least direct gap, at Γ, is forbidden or nearly so: its Kane energy 2|p|²/m is under 0.01 eV. The first transition at that point whose mean Kane energy is 1 eV or more lies 0.47 eV higher.", "Direct absorption that is under 1 per μm, but can still matter in a thick piece, begins at the least direct gap of 1.40 eV.", "Some polarisation reaches 1 per μm at 1.74 eV, and at 1.88 eV all of them do, a spread of 0.14 eV. By axis, it is first reached at 1.74 eV across c and 1.88 eV along c.", "Up to 8 eV, the mean ε₂, smoothed, has peaks of 21 at 3.3 eV and 15 at 4.7 eV.", "Light of 589 nm lies above the direct gap, so the index there is the real part of a complex one, which we haven't tested and which can change fast with the wavelength. The mean index rises by 0.3557 from 656 to 486 nm, for an Abbe number of 9.7, which doesn't count, since the crystal absorbs at or near those wavelengths.", "Sunlight (AM1.5G) offers 60.6 mA/cm² above the band gap of 0.70 eV, of which a film 500 nm thick on a mirror, with no reflection at its front, absorbs 21.7 by direct transitions. With only the radiative loss of a perfect absorber with that gap, a film's efficiency would be 8.0%. With so indirect a gap a real film also absorbs with a phonon's help, as silicon does, and could be far more efficient.", "Spin–orbit coupling, which is left out, narrows the band gap by 0.09 eV, and may move the onsets by as much.", "The onsets share the error of HSE06's gap. In our tests on 27 semiconductors to which it gave under 1 eV, HSE06 missed the measured gap by 0.2 eV on average.", "The remaining notes are on the crystal's structure and ground state.", "Only estimates put some other structures of this formula higher, so one may still be lower. They rest partly on a stored DFT result in the DFT code's r²SCAN+rVV10, shifted by a fit to the scale of the DFT code's r²SCAN, and partly on a structure that a learned potential relaxed, and DFT didn't.", "In r²SCAN, a gap as narrow as this crystal's is often half the real one, or less."]}, "run_times": {"this_property": ["HSE06 single point with band energies (14 atoms, 98 k-points, bands at 2 k-points): 2.6 min on 16 vCPUs (Intel Xeon).", "r²SCAN single point with independent-particle optics, 2 runs (14 atoms, 162 k-points): 36 s (1 k-point for the optics, 31 empty bands) and 12 min (67 empty bands) on 4 vCPUs (AMD EPYC).", "Together these used 91 vCPU-minutes."]}}